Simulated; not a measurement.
{"formula": "Tl3Pr2AcS6", "space_group": "C2/m", "property": "relaxed structure and formation energy", "method": {"name": "r²SCAN+rVV10", "program": "our DFT code", "known_error": "On compounds with a large volume per atom in our tests, it missed measured formation enthalpies by 0.06 eV per atom and volumes by 1.7% on average."}, "notes": ["A learned potential took the relaxation's first steps, and DFT finished it. No distortion of lower symmetry was looked for, except any that an order of spins or orbitals brings, so the crystal may be unstable against one.", "The values with spin–orbit coupling rest on a further run, with no atom moved. All the others leave it out. In our tests on six compounds, our DFT code and VASP differed by 0.01 eV per atom on average in the coupling's effect on the formation energy.", "The hull is built from a list of measured and predicted phases of these elements, in the same method. Most of those were relaxed by a learned potential and then loosely by DFT, which in a few left the potential's cell as it was.", "A label such as Tl1 counts that element's sites, in the structure's order.", "Our list of phases has no other structure of this formula, so none was compared.", "Pr is calculated as trivalent, with its 4f electrons held in the core, so their moment and levels are left out. Its PAW file is pslibrary's, regenerated with an added f projector that was set by agreement with VASP.", "Holding 4f in the core leaves false steps in formation energy from one lanthanide to the next. The energy above the hull mostly cancels these steps. A frozen 4f shell overstates the lanthanides' contraction. In our r²SCAN tests against measured cells, insulators' volumes were typically 2% too large with Pr or Nd and 1 to 2% too small with Dy to Tm, against 0.5% too large with Y, La or Lu.", "Actinium has no stable isotope, so this crystal is radioactive.", "The gap in r²SCAN+rVV10 is typically 20 to 30% too narrow, by our tests.", "Its values with spin–orbit coupling are our DFT code's without it, plus the changes that VASP finds in r²SCAN, since our DFT code can't add it with our PAW files that hold 4f electrons in the core."], "values": {"formation_energy_eV_per_atom": -1.681, "energy_above_hull_meV_per_atom": 17, "band_gap_eV": 1.97, "gap_is_direct": false, "least_direct_gap_eV": 2.43, "density_g_per_cm3": 6.27, "volume_Å3_per_atom": 29.01, "magnetic_order_without_4f_moments": "none", "formation_energy_with_spin_orbit_eV_per_atom": -1.642, "band_gap_with_spin_orbit_eV": 1.96, "least_direct_gap_with_spin_orbit_eV": 2.31, "dimensions_of_bonding": 3, "is_polar": false, "nearest_neighbours_Å": {"Pr–S": 2.87, "Ac–S": 2.97, "Tl–S": 3.2}, "neighbours": {"Tl1": "6 S (2 at 3.21 and 4 at 3.28 Å) [TlS₆ octahedron, angles 81 to 99°]", "Tl2": "6 S (2 at 3.20, 2 at 3.28 and 2 at 3.29 Å) [TlS₆ octahedron, angles 80 to 100°]", "Pr": "6 S (2 at 2.87 and 4 at 2.88 Å) [PrS₆ octahedron, angles 84 to 94°]", "Ac": "6 S (2 at 2.97 and 4 at 2.98 Å) [AcS₆ octahedron, angles 85 to 95°]", "S1": "2 Pr at 2.87 Å, 1 Ac at 2.97 Å and 3 Tl (1 at 3.21 and 2 at 3.29 Å)", "S2": "2 Pr at 2.88 Å, 1 Ac at 2.98 Å and 3 Tl (1 at 3.20 and 2 at 3.28 Å)"}, "lowest_mixture_of_other_formulas": [{"formula": "TlPrS2", "space_group": "R-3m", "share_of_atoms": 0.667, "formation_energy_eV_per_atom": -1.665, "structure_is_by_analogy": true}, {"formula": "TlAc5S8", "space_group": "I-4", "share_of_atoms": 0.233, "formation_energy_eV_per_atom": -2.343, "structure_is_by_analogy": true}, {"formula": "Tl2S", "space_group": "P3", "share_of_atoms": 0.1, "formation_energy_eV_per_atom": -0.418, "structure_is_from": "the Materials Project"}], "energy_above_that_mixture_meV_per_atom": 17}, "structure": {"cell": {"a": 7.38, "b": 12.773, "c": 7.784, "beta": 108.39}, "sites": [["Tl", "2a", 0, 0, 0], ["Tl", "4g", 0, 0.3337, 0], ["Pr", "4h", 0, 0.1666, 0.5], ["Ac", "2d", 0, 0.5, 0.5], ["S", "4i", 0.2263, 0, 0.7091], ["S", "8j", 0.2423, 0.3282, 0.7119]], "relaxed_in": "r²SCAN+rVV10", "before_relaxation": {"source": "a calculated one from the Alexandria database", "space_group": "C2/m", "cell": {"a": 7.434, "b": 12.868, "c": 7.869, "beta": 108.33}, "sites": [["Tl", "2a", 0, 0, 0], ["Tl", "4g", 0, 0.3327, 0], ["Pr", "4h", 0, 0.1665, 0.5], ["Ac", "2d", 0, 0.5, 0.5], ["S", "4i", 0.2256, 0, 0.7059], ["S", "8j", 0.2408, 0.3284, 0.708]]}}, "notes_on_the_results": {"notes": ["Through its 6 S, each Tl shares edges with 6 Tl, 4 Pr and 2 Ac, and corners with 4 Pr and 2 Ac. Through its 6 S, Pr shares edges with 6 Tl, 3 Pr and 3 Ac, and corners with 6 Tl. Through its 6 S, Ac shares edges with 6 Tl and 6 Pr, and corners with 6 Tl.", "The formation energy is relative to hcp Tl, double hcp Pr, fcc Ac and orthorhombic S₈.", "No moments survive from a start with parallel spins.", "The band gap is indirect, from the zone-boundary point k = (0, 0, 0.5) to the zone-boundary point k = (0.5, 0.5, −0.5). The least direct gap lies at the zone-boundary point k = (0, 0, 0.5). Here k is in the reciprocal axes of the conventional cell.", "In VASP's r²SCAN, the gap with spin–orbit coupling is 2.02 eV, against 2.03 eV without it."]}, "run_times": {"relaxation_and_ground_state": ["The learned potential PET-OMat, first guess at the structure, which DFT may not use (12 atoms): 10 s on 4 vCPUs (AMD EPYC).", "Our DFT code, r²SCAN+rVV10 single point (12 atoms, 3×3×3 k-mesh, spin-polarised): 62 s on 4 vCPUs (Intel Xeon).", "Our DFT code, r²SCAN+rVV10 relaxation, 2 runs (12 atoms): 13 s (5×5×5 k-mesh, 2 steps) and 34 s (3×3×3 k-mesh, 8 steps) on 16 vCPUs (AMD EPYC).", "Our DFT code, r²SCAN+rVV10 single point with band energies, 2 runs (12 atoms, 3×3×3 k-mesh): 7 s (bands at 32 k-points) and 25 s (bands at 70 k-points) on 16 vCPUs.", "Our DFT code, r²SCAN+rVV10 single point with band energies (12 atoms, 3×3×3 k-mesh, bands at 15 k-points): 13 s on 4 vCPUs (AMD EPYC)."]}}